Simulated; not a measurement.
{"formula": "LiBaBiS3", "space_group": "P2_1/m", "property": "band gap", "method": {"name": "HSE06, without phonons or spin–orbit coupling, but for the values that name the coupling", "program": "dft", "known_error": "In our tests on 56 compounds of Tl, Pb or Bi, HSE06 without spin–orbit coupling missed the measured gap by 0.5 eV on average, and was usually too wide."}, "notes": ["The change that spin–orbit coupling makes to the gap is from HSE06 made self-consistent with it.", "In our tests on 16 gaps under 4 eV, HSE06 with the coupling was 0.2 eV narrower than measured on average, and it can be 1 eV narrower in an ionic crystal.", "Coordinates of k are in the reciprocal axes of the conventional cell."], "values": {"band_gap_eV": 2.48, "gap_type": "indirect", "valence_top_at": "zone-boundary point k = (0.5, 0, 0)", "conduction_bottom_at": "zone-boundary point k = (0.5, 0, −0.5)", "least_direct_gap_eV": 2.53, "least_direct_gap_at": "zone-boundary point k = (0.5, 0, 0)", "band_gap_with_spin_orbit_eV": 1.87, "gap_type_with_spin_orbit": "indirect, but nearly direct", "least_direct_gap_with_spin_orbit_eV": 1.9}, "structure": {"cell": {"a": 8.588, "b": 4.126, "c": 8.9, "beta": 104.86}, "sites": [["Li", "2e", 0.0877, 0.25, 0.0926], ["Ba", "2e", 0.1946, 0.25, 0.7432], ["Bi", "2e", 0.6718, 0.25, 0.6613], ["S", "2e", 0.1104, 0.25, 0.369], ["S", "2e", 0.5539, 0.25, 0.3286], ["S", "2e", 0.8009, 0.25, 0.9798]], "relaxed_in": "r²SCAN+rVV10", "starting_structure": "a calculated one from the Alexandria database"}, "ground_state": {"method": "r²SCAN+rVV10", "program": "dft", "energy_above_hull_meV_per_atom": 25, "band_gap_eV": 2.11, "band_gap_with_spin_orbit_eV": 1.54, "magnetic_order": "none"}, "notes_on_the_results": {"notes": ["The remaining notes are on the crystal's structure and ground state.", "The crystal lies 25 meV per atom above another structure of this formula, one built by analogy with a form of LiBaYS₃, in space group Cmcm."]}, "run_times": {"this_property": ["HSE06 single point with band energies, 2 runs (12 atoms): 10 s (12 k-points, bands at 2 k-points) and 15 s (48 k-points, bands at 7 k-points) on 16 vCPUs.", "HSE06+SOC single point with band energies (12 atoms, 12 k-points, bands at 2 k-points): 31 s on 16 vCPUs (AMD EPYC).", "Together these used 15 vCPU-minutes."]}}